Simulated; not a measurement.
{"fragment": "Ta(HBr)(NH)Br4", "formula": "TaH2NBr5", "face": "ε-TaN(10-11)", "about": "Part of a network of reactions for the thermal atomic layer deposition of TaN on itself. The slab was cut from the crystal at rev-vdW-DF2's lattice (a = 5.210, c = 2.913 Å), and is 9.2 Å thick, with its lowest 58% of atoms held and N outermost. In rev-vdW-DF2 it had the lowest surface energy of 12 endings with the film's own formula, of 4 low-index faces that aren't polar, each in its smallest cell. In rev-vdW-DF2's tests of this slab with Cl, CO and an adatom, a finer k-mesh than the energies' moved an energy of adsorption by up to 0.02 eV (0.7%), a wider cell (where the site was the same) by 0.006 eV (0.3%), and more held layers by 0.03 eV (1.1%), where the percentages are of those energies' mean size. Vibrations are taken on a rigid slab, so by the reduced mass the stretch of a bond to one of its N, other than H's, can be a quarter or more too low. The film is taken to be this form of the crystal, though it may grow in another, or be amorphous.", "method": "Plane-wave PAW DFT. rev-vdW-DF2 made the structures and vibrations, from starts that learned potentials proposed, and r²SCAN+rVV10, optB88-vdW and RPBE are single points on those structures. optB88-vdW is close kin to rev-vdW-DF2, so their agreement shows little, and RPBE has no dispersion, so it binds large fragments too weakly. A star marks what is adsorbed. Each fragment is alone in its cell on a clean face, where a film that grows is crowded and rough. Energies are electronic, with no zero-point energy unless they say so. The slab is Ta48N48, with its lowest 56 atoms held, in a cell of 1.12 nm² by 27.5 Å, with a dipole correction. Its k-mesh is 2×2 shifted for structures and 3×3 shifted for energies, which are extrapolated from a Gaussian smearing of 0.2 eV. Each energy had a search for lower electronic states. rev-vdW-DF2's also tested for a magnet, and the other methods have spin only where it found one. Free molecules and solids were relaxed in rev-vdW-DF2 too, in cells and meshes of their own, and each method has one cutoff for them and the slab. Atoms count as bonded within 1.22 times the sum of their covalent radii plus 0.1 Å, and hollows of different stacking aren't told apart. Wavenumbers are with the slab held still, so by the reduced mass the stretch of a bond to one of its atoms is too low, by up to about half where that atom is much the lighter.", "search": "The learned potential PET-MAD relaxed 112 starts, which were made by docking it at random sites. It then tried 96 changes to the lowest. Another learned potential relaxed 144 more starts. DFT relaxed 5 of the proposed structures.", "known_errors": ["Against 9 binding energies of H, O and small molecules on Ru, Rh and Ir, derived from measurements, the mean absolute error was 0.33 eV (29% of the mean size) in rev-vdW-DF2, 0.49 (43%) in r²SCAN+rVV10, 0.33 (29%) in optB88-vdW and 0.29 (25%) in RPBE. In rev-vdW-DF2, all of them were too strong. RPBE's error is mostly that of NH₃ and two alkanes, which it binds too weakly or not at all. In rev-vdW-DF2, 7 differences between them of over 0.2 eV (0.61 on average) were 25% off, and 100% had the right sign. So rev-vdW-DF2 missed our pass mark (0.2 eV and 25%, with differences under 50% off and 85% right in sign). Trends between faces are barely tested. No measured case had a halogen, a precursor or a large ligand, or was on Mo or a compound.", "In all 26 whole reactions that were checked against tabulated enthalpies (of metal halides, carbonyls and RuO₄), all four methods put the way from the gaseous precursor to the film too far uphill, by a mean 1.6 to 1.9 eV a molecule (47% to 57% of the mean size). Their spread doesn't show this error, and how it's shared among the steps is unknown.", "A random 75 early fragments were searched again, about three times as hard and from another seed. In rev-vdW-DF2 that found a state over 0.1 eV lower (3% of a mean formation energy) in 6 of them, by at most 0.8 eV. The larger ones among them had had about 50 to 65 starts on PET-MAD, where later ones have 112."], "first_starts_that_became_something_else_on_PET-MAD": {"Ta(NH)Br3* + 2 Br* + H*": 32, "Ta(NH)Br2* + 3 Br* + H*": 14, "Ta(HBr)(NH)Br3* + Br*": 10, "Ta(HBr)(NH)Br2* + 2 Br*": 8, "others": 38}, "formation_energy_eV": {"reaction": "Ta(solid) + 5 HBr(g) + NH3(g) → Ta(HBr)(NH)Br4* + 3 H2(g)", "rev-vdW-DF2": -6.52, "r²SCAN+rVV10": -7.28, "optB88-vdW": -7.07, "RPBE": -4.22, "range": "3.06 eV, 49% of their mean size (0.76 eV without RPBE)", "signs": "agree"}, "in_rev-vdW-DF2": {"bonded": "Ta to 1 Ta; Br to 1 Ta; Br to 2 Ta; N to 2 Ta", "bonds_to_the_slab_Å": {"Ta1–Ta(s)": [3.52], "Br4–Ta(s)": [2.73], "Br7–Ta(s)": [3.0, 3.04], "N8–Ta(s)": [2.19, 2.28]}, "own_bonds_Å": {"Ta1–Br2": 3.03, "Br2–H3": 1.44, "Ta1–Br4": 2.62, "Ta1–Br5": 2.51, "Ta1–Br6": 2.48, "Ta1–Br7": 2.62, "Ta1–N8": 1.94, "N8–H9": 1.05}, "bader_charge_e": -1.08, "bader_charges_e": {"Ta1": 2.03, "Br2": -0.12, "H3": 0.17, "Br4": -0.54, "Br5": -0.53, "Br6": -0.5, "Br7": -0.56, "N8": -1.38, "H9": 0.36}, "work_function_eV": {"clean": 4.28, "with_it": 4.07}, "d_band_centre_of_the_bonded_atoms_when_clean_eV": 0.9, "moment_of_the_cell_μB": 0.64, "largest_move_of_a_slab_atom_Å": 0.17, "wavenumbers_cm-1": "17 22 29 36 40 47 56 72 74 83 97 104 114 127 162 164 182 211 230 277 287 356 546 684 891 2422 3088", "poses_and_their_eV_above_it_on_the_structures_mesh": [["Ta to 1 Ta; Br to 1 Ta; Br to 2 Ta; N to 2 Ta", 0.0], ["Br to 2 Ta; N to 1 Ta", 0.04]], "structure_Å": "Ta1 0.00 0.00 2.54; Br2 -1.59 -0.17 5.11; H3 -0.69 0.83 5.64; Br4 -1.70 1.93 2.02; Br5 1.37 1.72 3.74; Br6 1.43 -1.82 3.44; Br7 -1.68 -1.87 1.80; N8 0.58 0.15 0.70; H9 1.59 0.32 0.90; Ta(s) -0.45 1.86 -0.41; Ta(s) -2.64 -0.85 -0.86; Ta(s) -0.41 -3.39 -0.51; Ta(s) 0.89 -0.85 -1.23"}, "doubts": ["Some of these results are doubtful; see the notes after them."], "notes_on_the_results": {"doubts": ["In DFT 3 of its 5 starts didn't stay whole, and the lowest of those became Ta(NH)Br2* + HBr* + 2 Br*, so this minimum may be a high and short-lived one, whose energy is no guide to how strongly the face binds it."]}, "run_times": ["a search for a fragment's poses with the learned potential PET-MAD (105 atoms): 1,074 s on 16 vCPUs (AMD EPYC).", "relaxations with a learned potential, and not DFT (105 atoms): 31 s on one shared H100.", "rev-vdW-DF2 relaxation of a slab, 6 runs (96 to 105 atoms): 72 to 2,786 s each on 16 vCPUs (AMD EPYC, Intel Xeon).", "rev-vdW-DF2 single point on a slab, with a search for lower electronic states, 3 runs (96 to 105 atoms): 88 to 1,456 s each on 16 vCPUs (AMD EPYC, Intel Xeon).", "r²SCAN+rVV10 single point on a slab, with a search for lower electronic states (96 atoms): 280 s on 16 vCPUs (AMD EPYC).", "optB88-vdW single point on a slab, with a search for lower electronic states (96 atoms): 127 s on 16 vCPUs (Intel Xeon).", "RPBE single point on a slab, with a search for lower electronic states (96 atoms): 103 s on 16 vCPUs (Intel Xeon).", "rev-vdW-DF2 single point on a slab, with a search for lower electronic states (105 atoms): 457 s on 32 vCPUs (Intel Xeon).", "rev-vdW-DF2 force constants of an adsorbate by finite differences in the DFT code, 2 runs (105 atoms): 1,108 to 1,233 s each on 16 vCPUs (AMD EPYC).", "r²SCAN+rVV10 single point on a slab, with a search for lower electronic states (105 atoms): 2,365 s on 32 vCPUs (Intel Xeon).", "optB88-vdW single point on a slab, with a search for lower electronic states (105 atoms): 2,861 s on 32 vCPUs (Intel Xeon).", "RPBE single point on a slab, with a search for lower electronic states (105 atoms): 1,033 s on 32 vCPUs (Intel Xeon)."]}